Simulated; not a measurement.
{"formula": "LaWO4Br", "space_group": "C2/m", "property": "spin–orbit splittings at the band edges", "method": {"name": "r²SCAN with spin–orbit coupling", "program": "dft", "known_error": "In our tests on 11 semiconductors with no atom heavier than tellurium, r²SCAN's split-off energies were typically 5% under the measured ones (in Carrier and Wei, arXiv:cond-mat/0403409), while its gaps are usually too narrow, and its spin splittings have had only one test against measurement (Sakano et al., arXiv:1205.3005)."}, "notes": ["The bands, and so the gap, were made self-consistent with spin–orbit coupling, with no atom moved.", "The crystal has an inversion, which with time reversal keeps every level twofold, so no band's spins are split.", "Coordinates of k are in the reciprocal axes of the conventional cell.", "The remaining notes are on the crystal's structure and ground state.", "In a wide-gap oxide of Ti, V, Nb, Ta, Mo or W, the gap in r²SCAN is typically 0 to 15% below the measured edge of absorption, by our tests."], "structure": {"cell": {"a": 10.859, "b": 7.574, "c": 7.165, "beta": 106.24}, "sites": [["La", "4i", 0.2314, 0, 0.1297], ["W", "4i", 0.3656, 0, 0.739], ["O", "4i", 0.3002, 0, 0.4842], ["O", "4i", 0.4653, 0, 0.2027], ["O", "8j", 0.1904, 0.3168, 0.1489], ["Br", "4i", 0.0168, 0, 0.7534]], "relaxed_in": "r²SCAN", "starting_structure": "a calculated one from the Alexandria database"}, "values": {"r²SCAN_gap_without_the_coupling_eV": 3.01, "r²SCAN_gap_with_the_coupling_eV": 2.96, "valence_top_at": "Γ", "conduction_bottom_at": "zone-boundary point k = (0, 0, 0.5)", "valence_spin_splitting_meV": 0, "valence_spin_splitting_coefficient_α_eV_Å": 0, "conduction_spin_splitting_meV": 0, "conduction_spin_splitting_coefficient_α_eV_Å": 0}, "ground_state": {"method": "r²SCAN", "program": "dft", "energy_above_hull_meV_per_atom": 0, "magnetic_order": "none"}, "notes_on_the_results": {"notes": ["Without the coupling, neither edge is a threefold level that lies clear of the other bands, so no split-off energy is given."]}, "run_times": {"this_property": ["r²SCAN+SOC single point with band energies (14 atoms, 30 k-points, with a search for the band edges over many further k-points): 17 s on 16 vCPUs (Intel Xeon)."]}}